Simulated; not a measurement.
{"formula": "C15H14N2O5W", "space_group": "P2_1", "property": "Bader charges", "method": {"name": "r²SCAN+rVV10, with Bader's analysis of the density", "program": "our DFT code", "known_error": "In our tests on over 100 crystals, our DFT code's and VASP's mean charges of an element differed by 0.01 e in the median, and by about 0.3 e at most, in perchlorates, where our DFT code's match a calculation with all the electrons."}, "notes": ["Sites are numbered by element in the order of the structure's list, and are given only where an element's atoms differ by 0.05 e or more.", "A Bader charge is not an oxidation state: in a salt it's usually smaller, and in an alloy it also counts how the atoms share the space.", "Our own script averages the atoms' charges, and gives any maximum of the density on a bond between two like atoms of a non-metal or metalloid to those atoms.", "The values leave out spin–orbit coupling.", "The remaining notes are on the crystal's structure and ground state.", "In a crystal of molecules, the gap in r²SCAN+rVV10 was typically 35 to 45% narrower than by G₀W₀ in our tests."], "values": {"mean_charges_e": {"N": -1.22, "H": 0.04, "W": 1.67, "C": 0.42, "O": -1.2}, "charges_of_unlike_sites_e": {"N1": -1.08, "N2": -1.36, "H1": 0.1, "H2": -0.01, "H3": 0.05, "H4": 0.02, "H5": 0.08, "H6": 0.01, "H7": 0.1, "H8": 0.02, "H9": -0.01, "H10": 0.01, "H11": 0.03, "H12": 0.08, "H13": 0.0, "H14": 0.01, "C1": 0.37, "C2": 0.01, "C3": -0.02, "C4": -0.01, "C5": 0.01, "C6": 0.0, "C7": 0.5, "C8": 0.88, "C9": 0.34, "C10": 0.52, "C11": 0.84, "C12": 0.84, "C13": 0.34, "C14": 0.8, "C15": 0.87}, "mean_basin_volumes_Å3": {"N": 11.7, "H": 6.8, "W": 13.3, "C": 10.1, "O": 19.8}}, "structure": {"cell": {"a": 6.516, "b": 10.519, "c": 11.489, "beta": 95.27}, "sites": [["N", "2a", 0.2021, -0.0035, 0.3004], ["N", "2a", 0.2964, 0.8386, 0.6887], ["H", "2a", 0.0234, 0.077, 0.4811], ["H", "2a", -0.0026, 0.7454, 0.2365], ["H", "2a", 0.0156, 0.8074, 0.0966], ["H", "2a", 0.0518, 0.098, 0.1576], ["H", "2a", 0.1563, 0.7476, 0.4132], ["H", "2a", 0.2011, 0.4164, 0.7075], ["H", "2a", 0.2081, 0.7539, 0.8387], ["H", "2a", 0.2403, 0.4571, 0.8572], ["H", "2a", 0.3174, 0.9186, 0.1494], ["H", "2a", 0.3471, 0.8209, 0.2747], ["H", "2a", 0.3386, 0.1653, 0.3667], ["H", "2a", 0.3599, 0.9097, 0.5275], ["H", "2a", 0.4254, 0.1147, 0.2313], ["H", "2a", 0.5075, 0.0339, 0.3629], ["W", "2a", 0.475, 0.9892, 0.797], ["C", "2a", 0.0172, 0.0544, 0.2411], ["C", "2a", 0.028, 0.8321, 0.1887], ["C", "2a", 0.0652, 0.6509, 0.5659], ["C", "2a", 0.0787, 0.6535, 0.6874], ["C", "2a", 0.123, 0.4386, 0.7851], ["C", "2a", 0.166, 0.7442, 0.5076], ["C", "2a", 0.1944, 0.7493, 0.7442], ["C", "2a", 0.2217, 0.0027, 0.8898], ["C", "2a", 0.2419, 0.8874, 0.2268], ["C", "2a", 0.2803, 0.8358, 0.5712], ["C", "2a", 0.2732, 0.479, 0.2939], ["C", "2a", 0.3706, 0.128, 0.6837], ["C", "2a", 0.3765, 0.0822, 0.3158], ["C", "2a", 0.3844, 0.6141, 0.0952], ["C", "2a", 0.3855, 0.3504, 0.0996], ["O", "2a", 0.0798, 0.0101, 0.9415], ["O", "2a", 0.1254, 0.4776, 0.3418], ["O", "2a", 0.304, 0.684, 0.0276], ["O", "2a", 0.2916, 0.276, 0.0443], ["O", "2a", 0.3251, 0.2077, 0.6175]], "relaxed_in": "r²SCAN+rVV10", "starting_structure": "a measured one from the Crystallography Open Database"}, "ground_state": {"method": "r²SCAN+rVV10", "program": "our DFT code", "energy_above_hull_meV_per_atom": 296, "magnetic_order": "none"}, "notes_on_the_results": {"notes": ["The basins leave out 3% of the cell, where the density is under 0.001 electrons per bohr³."]}, "run_times": {"this_property": ["Our DFT code, r²SCAN+rVV10 single point with Bader charges (74 atoms, 54 k-points): 61 s on 16 vCPUs (Intel Xeon)."]}}